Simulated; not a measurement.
{"compound": "Zr(C9H20N3)2Cl2", "formula": "C18H40Cl2N6Zr", "g_per_mol": 502.7, "ligands_with_charges_guessed_from_their_bond_lengths": {"C9H20N3": "CCN=C([N-]C(C)(C)C)N(C)C, bound by 2 N", "Cl": "[Cl-], bound by 1 Cl"}, "crystal": "The start is a measured structure (at 260 K, Fernández-Galán et al., 2012, doi:10.1021/om300942p; COD 4079686). Some of its sites were disordered, and only one of each was kept. As it's used here, it's in P2_1/c and is made of molecules, with 4 C18H40Cl2N6Zr in a primitive cell.", "method": "Plane-wave PAW DFT in VASP 6.6.1, at 520 eV, without spin–orbit coupling. rev-vdW-DF2 relaxed the crystal, with its cell and in its starting symmetry unless a mode at Γ proved clearly unstable, and the free molecule. r²SCAN-D4, r²SCAN+rVV10 and, in all but the dearest crystals, PBE0-D4 are single points on those structures. The compound is taken to stay this crystal and to evaporate whole: melting, other crystal forms, the loss of a ligand and decomposition weren't calculated, so a value doesn't show that it can be sublimed. Each molecule is in a cube that keeps it over 9 Å from its images, with a dipole correction. The crystal's k-mesh is 2×1×1 for its energies, in a primitive cell of 12.0×14.3×15.6 Å, and repeats over at least 10.5 Å for its relaxation. PBE0's exact exchange is cut off at 7 Å in both phases. No larger or smaller molecule was tried in the vapour. Its vibrations weren't calculated, so it has no vapour pressure, and the crystal's stability is untested.", "known_errors": ["In a check against measurements, rev-vdW-DF2 met our marks for enthalpies and temperatures, but missed our mark for changes between like compounds. They're mostly halides, carbonyls, cyclopentadienyls and β-diketonates, with no amide or alkoxide. Some vibrations, single points and gases' shapes were redone after its first scores.", "On 69 measured crystals the enthalpy's mean error was 13% in rev-vdW-DF2, 13% in r²SCAN-D4, 19% in r²SCAN+rVV10 and 11% in PBE0-D4, with biases of +8%, +3%, +17% and +3%. Part of that is the measurements', as two of one compound differ by 13% on average, in the 39 that have several. In rev-vdW-DF2 the change between 92 like pairs was off by 14 kJ/mol (81% of its mean size), with the right sign in 40 of the 53 changes of 10 kJ/mol or more.", "On 29, the kelvins at which a measured pressure is reached were off by 8%, 12%, 8% and 12%, in that order of methods, and the pressures by a mean 1.0, 1.6, 1.0 and 1.7 powers of ten. For the 16 metal-organics, hypothetical packings included, log10 of the calculated pressure over the measured one averaged +1.2, +1.9, +0.1 and +2.4, and 9 M(acac)3's entropies of sublimation were 12 to 20% too high, which r²SCAN+rVV10's high enthalpies offset.", "Hypothetical packings were off by 24% in 25 enthalpies and 15% in 6 temperatures, in rev-vdW-DF2. The worst temperature, ZrBr4's, was off by -44%.", "A second DFT program, our DFT code, repeated 44 early crystals' static energies on the same structures. It differed by a mean 1.5% in r²SCAN+rVV10, but was always lower in rev-vdW-DF2: by 4 to 7% for compounds with carbon, and by up to 18% for halides.", "In small crystals, 680 eV (six tested) or finer grids (five) moved the static energies by 0.6% at most. Another 3 Å on the least vacuum and the mesh's least repeat (eleven) moved them by up to 0.3%, or 2% in SbI3. A larger cell for the vibrations moved six crystals' entropies by up to 1.6%, and their lowest optical modes by up to 7%, but in 39 whose first cell had forces of over 0.04 eV/Å it moved the entropy by up to 6%, and in 17 of those a low mode by 10 to 58%. ", "For a random 30 early molecules of over 35 atoms, a longer search of the gas's shapes, from another seed, gained at most 0.6 kJ/mol (0.3% of the static energy). "], "spin": {"net_unpaired_electrons": "0", "about": "No other spin of the crystal's own molecule was calculated."}, "sublimation": [{"change": "Zr(C9H20N3)2Cl2, crystal → Zr(C9H20N3)2Cl2, gas", "static_energy_kJ_per_mol": {"rev-vdW-DF2": 161.3, "r²SCAN-D4": 142.6, "r²SCAN+rVV10": 168.8, "PBE0-D4": 133.3, "range": "35.5 kJ/mol, 23% of their mean size"}, "enthalpy_at_298_K_kJ_per_mol_guessed_as_2RT_less": {"rev-vdW-DF2": 156.3, "r²SCAN-D4": 137.7, "r²SCAN+rVV10": 163.8, "PBE0-D4": 128.4, "range": "35.4 kJ/mol, 24% of their mean size"}}], "parts_of_the_first_static_energy_kJ_per_mol": {"parting_the_rigid_molecules_in_rev-vdW-DF2": 171.8, "their_relaxing_in_the_gas_in_rev-vdW-DF2": -10.5, "the_D4_term_of_r²SCAN-D4": 86.2, "the_D4_term_of_PBE0-D4": 136.0}, "in_rev-vdW-DF2": {"mean_bonds_Å": {"measured": {"Zr–Cl": 2.423, "Zr–N": 2.195}, "relaxed_crystal": {"Zr–Cl": 2.468, "Zr–N": 2.219}, "gas": {"Zr–Cl": 2.433, "Zr–N": 2.235}}, "crystal": {"density_g_per_cm3": 1.381, "short_contacts_between_molecules_Å": {"H···H": 2.07, "C···C": 3.34, "C···H": 2.79}, "space_group": "P2_1/c", "hall_symbol": "-P 2ybc", "cell_Å_and_degrees": [14.257, 12.037, 15.957, 90.0, 117.978, 90.0], "fractional_sites": "Zr 0.7865 0.3008 0.1475; Cl 0.9475 0.3167 0.1299; Cl 0.6631 0.3130 0.9744; N 0.7989 0.0397 0.3092; N 0.7085 0.5821 0.2404; N 0.8549 0.2216 0.2893; N 0.8344 0.4608 0.2269; N 0.7671 0.1204 0.1588; N 0.6708 0.3943 0.1773; C 0.6993 0.9831 0.2844; C 0.8818 0.0202 0.4057; C 0.7841 0.6447 0.3220; C 0.6134 0.6422 0.1764; C 0.9768 0.3158 0.4389; C 0.8568 0.6179 0.1350; C 0.8098 0.0502 0.0380; C 0.6327 0.0091 0.0278; C 0.7974 0.9134 0.1480; C 0.5655 0.4192 0.2670; C 0.5769 0.2381 0.1986; C 0.4732 0.3880 0.0882; C 0.8650 0.2712 0.3769; C 0.9049 0.5488 0.2260; C 0.7516 0.0233 0.0960; C 0.5729 0.3645 0.1831; C 0.8075 0.1229 0.2544; C 0.7361 0.4822 0.2156; H 0.6675 0.0110 0.3322; H 0.7110 0.8922 0.2923; H 0.6408 0.0023 0.2111; H 0.8994 0.9302 0.4143; H 0.8586 0.0472 0.4595; H 0.9545 0.0639 0.4174; H 0.8475 0.5897 0.3711; H 0.7420 0.6787 0.3597; H 0.8203 0.7150 0.3028; H 0.5644 0.5911 0.1145; H 0.6351 0.7189 0.1510; H 0.5654 0.6667 0.2111; H 0.0352 0.2479 0.4690; H 0.0008 0.3700 0.3967; H 0.9789 0.3641 0.4984; H 0.8374 0.5646 0.0727; H 0.9138 0.6820 0.1389; H 0.7832 0.6597 0.1242; H 0.7804 0.1281 0.9981; H 0.7971 0.9828 0.9870; H 0.8957 0.0586 0.0852; H 0.5886 0.9865 0.0664; H 0.5990 0.0868 0.9886; H 0.6201 0.9424 0.9761; H 0.8806 0.9212 0.2032; H 0.7952 0.8528 0.0954; H 0.7513 0.8781 0.1806; H 0.6403 0.4087 0.3332; H 0.5028 0.3770 0.2769; H 0.5456 0.5079 0.2562; H 0.5875 0.1940 0.1431; H 0.5017 0.2094 0.1950; H 0.6418 0.2154 0.2688; H 0.4594 0.4768 0.0706; H 0.4020 0.3554 0.0904; H 0.4807 0.3451 0.0307; H 0.8418 0.2132 0.4173; H 0.8086 0.3414 0.3572; H 0.9768 0.5072 0.2328; H 0.9313 0.6044 0.2879"}, "gas": {"Zr(C9H20N3)2Cl2": {"search": "The learned potential OrbMol-v2 relaxed 40 shaken starts, with any groups turned, and no other isomer tried. DFT relaxed the shape that it has in the crystal's start, and the potential's lowest. The first ended lower, by 0.3 kJ/mol.", "ligand_atoms_at_bonding_distance": "Zr has 2 Cl and 4 N", "dipole_D": 7.44, "structure_Å": "Zr 0.616 0.453 0.192; Cl 2.549 0.771 1.603; Cl 0.818 2.532 -1.093; N 0.453 -3.006 -1.880; N -2.796 1.186 2.271; N 0.258 -1.754 0.158; N -0.553 0.319 2.128; N 1.322 -0.766 -1.524; N -1.570 0.820 0.215; C -0.021 -2.919 -3.246; C 0.568 -4.343 -1.331; C -3.238 0.463 3.446; C -3.400 2.488 2.064; C -0.464 -3.214 2.011; C -0.097 2.099 3.844; C 3.524 0.222 -1.847; C 1.973 0.014 -3.790; C 3.106 -2.025 -2.793; C -3.928 0.120 -0.320; C -2.081 -0.048 -1.975; C -2.931 2.205 -1.357; C -0.854 -2.517 0.710; C -0.178 0.607 3.511; C 2.446 -0.668 -2.495; C -2.636 0.795 -0.810; C 0.692 -1.883 -1.110; C -1.679 0.783 1.557; H -1.011 -3.408 -3.327; H 0.659 -3.421 -3.959; H -0.131 -1.869 -3.535; H 1.262 -4.935 -1.956; H -0.402 -4.874 -1.307; H 0.975 -4.296 -0.315; H -2.817 -0.551 3.441; H -4.339 0.378 3.420; H -2.959 0.966 4.393; H -2.828 3.047 1.315; H -3.377 3.061 3.010; H -4.454 2.419 1.738; H 0.330 -3.959 1.850; H -0.088 -2.470 2.730; H -1.333 -3.725 2.456; H 0.601 2.604 3.159; H 0.270 2.242 4.872; H -1.078 2.592 3.763; H 3.127 1.218 -1.609; H 4.369 0.346 -2.543; H 3.898 -0.235 -0.919; H 1.252 -0.604 -4.345; H 1.501 0.979 -3.553; H 2.832 0.203 -4.453; H 3.373 -2.542 -1.857; H 4.037 -1.845 -3.353; H 2.484 -2.693 -3.401; H -3.713 -0.873 0.107; H -4.606 -0.019 -1.177; H -4.462 0.712 0.434; H -1.137 0.379 -2.349; H -2.800 -0.069 -2.808; H -1.899 -1.084 -1.649; H -3.450 2.834 -0.623; H -3.577 2.133 -2.247; H -1.992 2.700 -1.644; H -1.247 -3.244 -0.023; H -1.682 -1.817 0.924; H 0.814 0.156 3.658; H -0.856 0.101 4.222"}}}, "run_times": ["r²SCAN single point on a molecule, to choose its spin, in VASP (67 atoms): 460 s on 32 vCPUs (Intel Xeon).", "rev-vdW-DF2 relaxation of a crystal and its cell in VASP (268 atoms): 1,547 s on 32 vCPUs (AMD EPYC).", "single points on a crystal, up to r²SCAN+rVV10, in VASP (268 atoms): 878 s on 32 vCPUs (AMD EPYC).", "single points on a crystal, up to PBE0, in VASP (268 atoms): 2,167 s on 32 vCPUs (AMD EPYC).", "rev-vdW-DF2 single point on a molecule in its crystal's shape, in VASP (67 atoms): 153 s on 32 vCPUs (AMD EPYC).", "a search of a molecule's shapes, with the learned potential OrbMol-v2 (67 atoms): 436 s on 8 vCPUs (AMD EPYC).", "rev-vdW-DF2 relaxation of a molecule in VASP, 2 runs (67 atoms): 730 to 973 s each on 32 vCPUs (AMD EPYC).", "single points on a molecule, up to r²SCAN+rVV10, in VASP (67 atoms): 452 s on 32 vCPUs (AMD EPYC).", "single points on a molecule, up to PBE0, in VASP (67 atoms): 291 s on 32 vCPUs (AMD EPYC)."]}